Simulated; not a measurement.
{"formula": "Ni5Ge", "space_group": "C2/m", "property": "Bader charges", "method": {"name": "r²SCAN, with Bader's analysis of the density", "program": "our DFT code", "known_error": "In our tests on over 100 crystals, our DFT code's and VASP's mean charges of an element differed by 0.01 e in the median, and by about 0.3 e at most, in perchlorates, where our DFT code's match a calculation with all the electrons."}, "notes": ["A Bader charge is not an oxidation state: in a salt it's usually smaller, and in an alloy it also counts how the atoms share the space.", "Our own script averages the atoms' charges, and gives any maximum of the density on a bond between two like atoms of a non-metal or metalloid to those atoms.", "Electrons between the atoms, as in an electride, count as an atom's unless the density has a maximum there.", "The remaining notes are on the crystal's structure and ground state.", "r²SCAN can give a metal moments that are too large, or that the real one lacks, and can choose the wrong order."], "structure": {"cell": {"a": 7.762, "b": 3.553, "c": 4.955, "beta": 107.41}, "sites": [["Ni", "2a", 0, 0, 0], ["Ni", "4i", 0.3324, 0, 0.6681], ["Ni", "4i", 0.3344, 0, 0.1627], ["Ge", "2c", 0, 0, 0.5]], "relaxed_in": "r²SCAN", "starting_structure": "a calculated one from the Alexandria database"}, "values": {"mean_charges_e": {"Ni": -0.04, "Ge": 0.19}, "mean_basin_volumes_Å3": {"Ni": 10.6, "Ge": 12.3}}, "ground_state": {"method": "r²SCAN", "program": "our DFT code", "energy_above_hull_meV_per_atom": 42, "magnetic_order": "ferromagnetic"}, "run_times": {"this_property": ["Our DFT code, r²SCAN single point with Bader charges (6 atoms, 1,568 k-points, spin-polarised): 61 s on 16 vCPUs (AMD EPYC)."]}}